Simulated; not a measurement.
{"formula": "BaPtTaO6", "space_group": "P312", "property": "surface energy and work function", "of": {"face": "(1 1 -2 2)", "termination": "O, with 2 O at 0.76 Å beneath it as cut"}, "method": {"name": "r²SCAN on a slab", "program": "dft", "known_error": "In our r²SCAN tests on four faces of Fe and Ni, work functions were 0.25 to 1.0 eV too low, and Fe's mean surface energy matched measurement; other magnets' are untested."}, "notes": ["The slab was started in the crystal's magnetic order, and no other was tried at the face.", "The surface stress is rough: in our test on one face of a metal, it went from 0.8 to 1.9 N/m with the mesh and the thickness.", "The moments are sizes, for each element's outermost atoms, however deep those lie. Each is within a sphere whose radius is about 0.4 of its atom's shortest bond, so a change in that bond at the face changes the value by that alone.", "The cut isn't flat, but goes round some atoms.", "The cut breaks 5.5 Ba–O (2.69 Å), 2.8 Pt–O (1.96 Å) and 2.8 Ta–O (1.98 Å) bonds per nm², for the two new faces together.", "The slab is bare and stoichiometric. A learned potential (PET-OMat) chose its cut and starting positions, from which r²SCAN relaxed it. A reconstruction may have been missed, and no other thickness was tried.", "The values leave out spin–orbit coupling.", "The remaining notes are on the crystal's structure and ground state.", "Without a U, r²SCAN can turn an insulating oxide or halide with moments into a metal.", "The magnetic orders were compared without spin–orbit coupling, which is strong on Pt, and can change which is lowest.", "r²SCAN can give a metal moments that are too large, or that the real one lacks, and can choose the wrong order."], "caution": "Some of these results are doubtful; see the notes after them.", "values": {"surface_energy_J_per_m2": 0.74, "work_function_eV": null, "tensile_surface_stress_averaged_over_directions_N_per_m": 0.3, "outer_atoms_move_out_from_slab_middle_A": {"O": -0.34}, "moment_within_spheres_of_topmost_atoms_μB": {"Pt": 0.81}, "their_moment_within_spheres_in_the_crystal_μB": {"Pt": 0.32}}, "structure": {"cell": {"a": 5.31, "c": 5.761}, "sites": [["Ba", "1a", 0, 0, 0], ["Pt", "1d", "1/3", "2/3", 0.5], ["Ta", "1f", "2/3", "1/3", 0.5], ["O", "6l", 0.3823, -0.0009, 0.6915]], "relaxed_in": "r²SCAN", "starting_structure": "a calculated one from the Alexandria database", "slab": {"atoms": 54, "thickness_A": 11.7, "surface_cell": {"a": 7.91, "b": 9.14, "gamma": 90.0}}}, "ground_state": {"method": "r²SCAN", "program": "dft", "energy_above_hull_meV_per_atom": 113, "magnetic_order": "ferromagnetic", "kind_of_order_is_decided_in_this_method": false}, "notes_on_the_results": {"notes": ["The crystal has next to no gap, but the slab has one of 0.33 eV, and its Fermi level is taken at the middle of that. So its levels are unreliable, and aren't given as values.", "Relaxing moves O atoms by up to 1.0 Å, so the values are of a face that has rearranged, and may no longer end as it was cut.", "Another cut of this face gives 0.82 J/m².", "The remaining notes are on the crystal's structure and ground state.", "The magnetic order is undecided, since the lowest states are too close to rank with confidence.", "A distortion to a lower symmetry strains the crystal by up to 1.0% and shifts atoms by up to 0.04 Å, which is averaged out in the structure that is given.", "Spin–orbit coupling takes the ground state's density of states at the Fermi level from 0.15 to 0.25 per eV per atom."]}, "run_times": {"this_property": ["The learned potential PET-OMat, first guess at the structure, which DFT may not use (9 atoms): 14 s on 4 vCPUs (Intel Xeon).", "The learned potential PET-OMat, screening and relaxations of candidate slabs, 3 runs (at most 96 atoms): from 1.8 min (1 face) to 7.7 min (13 faces) on 16 vCPUs (AMD EPYC), summing to 12 min.", "r²SCAN relaxation in a fixed cell, 4 runs (spin-polarised, cell with vacuum): from 86 s (36 atoms, 28 k-points, 7 steps) to 14 min (54 atoms, 20 k-points, 15 steps) on 16 vCPUs, summing to 22 min.", "r²SCAN single point, 7 runs (spin-polarised): from 50 s (9 atoms, 1,386 k-points) to 6.6 min (54 atoms, 42 k-points, cell with vacuum) on 16 vCPUs, summing to 23 min.", "r²SCAN single point with band energies, 2 runs (54 atoms, 42 k-points, bands at 14 k-points, spin-polarised, cell with vacuum): 8.0 to 8.4 min each on 16 vCPUs (Intel Xeon).", "Together these used 20 vCPU-hours.", "These runs were for 4 cuts of its faces together."]}}